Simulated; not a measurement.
{"formula": "Cs3Ag3Sb2", "space_group": "R-3m", "property": "refractive index and optical absorption", "method": {"name": "r²SCAN+rVV10 by independent particles, moved to HSE06's gap, without excitons, local fields, phonons or spin–orbit coupling", "program": "dft", "known_error": "In our tests on 54 crystals with direct gaps over 1.2 eV, it missed the refractive index measured below the gap by 3% on average, while Abbe numbers were about a quarter too high, and absorption near the edge was often only half the measured."}, "notes": ["The onsets share the error of HSE06's gap. In our tests on 80 compounds of Cu or Ag, HSE06 missed the measured gap by 0.35 eV on average, and was usually too narrow.", "Coordinates of k are in the reciprocal axes of the conventional cell.", "The remaining notes are on the crystal's structure and ground state.", "The gap in r²SCAN+rVV10 is typically 20 to 30% too narrow, by our tests."], "caution": "Some of these results are doubtful; see the notes after them.", "values": {"refractive_index_at_long_wavelengths": 2.7, "electronic_permittivity": 7.31, "refractive_index_at_589_nm": 3.44, "refractive_index_at_589_nm_by_polarisation": {"across c": 3.38, "along c": 3.56}, "birefringence_at_long_wavelengths": 0.071, "birefringence_at_589_nm": 0.179, "abbe_number": null, "onset_of_direct_absorption_at_1_per_μm_eV": 2.0, "onset_above_band_gap_eV": 0.22, "onset_of_direct_absorption_at_10_per_μm_eV": 2.34, "direct_absorption_at_589_nm_per_μm": 2.1, "efficiency_of_an_ideal_solar_cell_0.5_μm_thick_by_direct_absorption_percent": 19.3}, "structure": {"cell": {"a": 6.603, "c": 23.015}, "sites": [["Cs", "3a", 0, 0, 0], ["Cs", "6c", 0, 0, 0.414], ["Ag", "9d", 0.5, 0, 0.5], ["Sb", "6c", 0, 0, 0.2497]], "relaxed_in": "r²SCAN+rVV10", "starting_structure": "a calculated one, made by putting other elements into a structure from the Materials Project or the Crystallography Open Database and relaxing it with the learned potential PET-OMat"}, "ground_state": {"method": "r²SCAN+rVV10", "program": "dft", "energy_above_hull_meV_per_atom": 0, "magnetic_order": "none"}, "notes_on_the_results": {"notes": ["Every transition is moved up by 0.30 eV, which makes the least direct gap 1.97 eV, as in HSE06. The band gap in HSE06 is 1.78 eV, and without phonons nothing is absorbed between the two.", "The transition across r²SCAN+rVV10's least direct gap, at the zone-boundary point k = (0, 0.5, 1), is allowed: its Kane energy 2|p|²/m is 1.05 eV, as a mean over polarisations (1.1 across c and 0.95 along c).", "The polarisations' onsets lie close together: their spread, from where one reaches 1 per μm to where all do, is 0.01 eV.", "Up to 9 eV, the mean ε₂, smoothed by 0.1 eV, has peaks of 11 at 2.8 eV and 12 at 3.6 eV.", "Light of 589 nm lies above the direct gap, so the index there is the real part of a complex one, which we haven't tested and which can change fast with the wavelength. The mean index rises by 0.7886 from 656 to 486 nm, for an Abbe number of 3.1, which doesn't count, since the crystal absorbs at or near those wavelengths.", "Sunlight (AM1.5G) offers 20.3 mA/cm² above the band gap of 1.78 eV, of which a film 500 nm thick on a mirror, with no reflection at its front, absorbs 14.3 by direct transitions. With only the radiative loss of a perfect absorber with that gap, a film's efficiency would be 19.3%."]}, "run_times": {"this_property": ["HSE06 single point with band energies (8 atoms, 4×4×4 k-mesh, bands at 2 k-points): 31 s on 16 vCPUs (Intel Xeon).", "r²SCAN+rVV10 single point with independent-particle optics (8 atoms, 108 k-points, 107 bands, k·p interpolation between the k-points): 72 s on 4 vCPUs (Intel Xeon).", "r²SCAN+rVV10 single point with independent-particle optics (8 atoms, 108 k-points, 1 k-point for the optics, 17 empty bands): 37 s on 4 vCPUs (Intel Xeon).", "Together these used 16 vCPU-minutes."]}}